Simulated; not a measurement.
{"formula": "Ca2TmTaO6", "space_group": "P2_1/c", "property": "relaxed structure and formation energy", "method": {"name": "r²SCAN", "program": "our DFT code", "known_error": "On compounds of trivalent lanthanides with 4f in the core in our tests, it missed measured volumes by 1.5% and five formation enthalpies by 0.1 eV per atom on average. Its competing phases and elements may have used any of our builds. Put on one zero, their energies agreed within 0.13 meV per atom in nine of ten, but about one magnetic run in fifty ended in another state."}, "notes": ["A learned potential took the relaxation's first steps, and DFT finished it. No distortion of lower symmetry was looked for, except any that an order of spins or orbitals brings, so the crystal may be unstable against one.", "The values with spin–orbit coupling rest on a further run, with no atom moved. All the others leave it out. In our tests on six compounds, our DFT code and VASP differed by 0.01 eV per atom on average in the coupling's effect on the formation energy.", "The hull is built from a list of measured and predicted phases of these elements, in the same method. Most of those were relaxed by a learned potential and then loosely by DFT, which in a few left the potential's cell as it was.", "A label such as O1 counts that element's sites, in the structure's order.", "Tm is calculated as trivalent, with its 4f electrons held in the core, so their moment and levels are left out. Its PAW file is pslibrary's, regenerated with an added f projector that was set by agreement with VASP.", "Holding 4f in the core leaves false steps in formation energy from one lanthanide to the next. In our tests against measurement, and relative to La₂O₃, the sesquioxides in plain r²SCAN are bound too weakly by 0.4 eV for each Pr, 0.25 for Nd and 0.1 for Sm, and too strongly by up to 0.1 for Tb to Er and 0.2 for Tm. Gd's and Lu's, with 4f in the valence, are 0.15 and 0.2 too weak on that scale. The steps are smaller in alloys. The energy above the hull mostly cancels these steps. A frozen 4f shell overstates the lanthanides' contraction. In our r²SCAN tests against measured cells, insulators' volumes were typically 2% too large with Pr or Nd and 1 to 2% too small with Dy to Tm, against 0.5% too large with Y, La or Lu. Tm's empty 4f level may really lie below the conduction band, and narrow the gap.", "The gap in r²SCAN is usually too narrow, unless a real 4f level lies inside it.", "With spin–orbit coupling a gap in r²SCAN is usually too narrow, so it needn't be nearer the real one than the gap without.", "Its values with spin–orbit coupling are our DFT code's without it, plus the changes that VASP finds in r²SCAN, since our DFT code can't add it with our PAW files that hold 4f electrons in the core."], "caution": "Some of these results are doubtful; see the notes after them.", "structure": {"cell": {"a": 5.558, "b": 5.771, "c": 9.733, "beta": 124.77}, "sites": [["Ca", "4e", 0.2618, 0.0532, 0.7474], ["Tm", "2a", 0, 0, 0], ["Ta", "2d", 0.5, 0, 0.5], ["O", "4e", 0.1552, 0.0438, 0.264], ["O", "4e", 0.2637, 0.6872, 0.0535], ["O", "4e", 0.3795, 0.2136, 0.0621]], "relaxed_in": "r²SCAN", "before_relaxation": {"source": "a calculated one from the Alexandria database", "space_group": "P2_1/c", "cell": {"a": 5.609, "b": 5.821, "c": 9.822, "beta": 124.75}, "sites": [["Ca", "4e", 0.2616, 0.052, 0.7469], ["Tm", "2a", 0, 0, 0], ["Ta", "2d", 0.5, 0, 0.5], ["O", "4e", 0.1549, 0.0441, 0.264], ["O", "4e", 0.2642, 0.6878, 0.0535], ["O", "4e", 0.3792, 0.2142, 0.0627]]}}, "values": {"formation_energy_eV_per_atom": -3.519, "energy_above_hull_meV_per_atom": 0, "band_gap_eV": 4.68, "gap_is_direct": true, "least_direct_gap_eV": 4.68, "density_g_per_cm3": 6.81, "volume_Å3_per_atom": 12.82, "magnetic_order_without_4f_moments": "none", "formation_energy_with_spin_orbit_eV_per_atom": -3.507, "band_gap_with_spin_orbit_eV": 4.58, "least_direct_gap_with_spin_orbit_eV": 4.58, "dimensions_of_bonding": 3, "is_polar": false, "nearest_neighbours_Å": {"Ta–O": 1.99, "Tm–O": 2.19, "Ca–O": 2.32}, "neighbours": {"Ca": "8 O at 2.32 to 2.89 Å [1 more O at 3.35 Å]", "Tm": "6 O (2 at 2.19 and 4 at 2.21 Å) [TmO₆ octahedron, angles 87 to 93°]", "Ta": "6 O (2 at 1.99 and 4 at 2.00 Å) [TaO₆ octahedron]", "O1": "1 Ta at 2.00 Å, 1 Tm at 2.21 Å and 2 Ca at 2.32 and 2.43 Å", "O2": "1 Ta at 1.99 Å, 1 Tm at 2.19 Å and 3 Ca (1 at 2.35, 1 at 2.67 and 1 at 2.82 Å)", "O3": "1 Ta at 2.00 Å, 1 Tm at 2.21 Å and 3 Ca (1 at 2.36, 1 at 2.62 and 1 at 2.89 Å)"}, "shortest_distances_of_other_pairs_Å": {"Ca–Tm": 3.25, "Ca–Ta": 3.28, "Ca–Ca": 3.9, "Tm–Ta": 4.0}, "lowest_mixture_of_other_formulas": [{"formula": "Ca4Ta2O9", "space_group": "P2_1/c", "share_of_atoms": 0.75, "formation_energy_eV_per_atom": -3.342, "structure_is_from": "the Materials Project"}, {"formula": "Tm2O3", "space_group": "Ia-3", "share_of_atoms": 0.25, "formation_energy_eV_per_atom": -4.015, "structure_is_from": "the Materials Project"}], "energy_above_that_mixture_meV_per_atom": -9}, "notes_on_the_results": {"notes": ["Through its 8 O, Ca shares faces with 1 Tm and 1 Ta, edges with 4 Ca, 2 Tm and 2 Ta, and corners with 6 Ca, 1 Tm and 1 Ta. Through its 6 O, Tm shares faces with 2 Ca, edges with 4 Ca, and corners with 2 Ca and 6 Ta. Through its 6 O, Ta shares faces with 2 Ca, edges with 4 Ca, and corners with 2 Ca and 6 Tm.", "The formation energy is relative to fcc Ca, hcp Tm (taken without spin, though weak 5d moments would lower that metal by about 25 meV per atom in r²SCAN with 4f frozen), bcc Ta and O₂ molecules.", "Learned potentials relaxed some other structures of this formula and put them higher, and DFT didn't calculate them, so one may still be lower. The nearest is in space group Pc, and is estimated to lie about 30 meV per atom higher.", "The relaxed crystal is itself among the listed phases, one from Alexandria.", "No moments survive from a start with parallel spins.", "The band gap is direct, at Γ. The valence bands are as high at a point near k = (0.37, 0.03, −0.82), to within 0.01 eV. Here k is in the reciprocal axes of the conventional cell.", "In VASP's r²SCAN, the gap with spin–orbit coupling is 4.57 eV, against 4.68 eV without it. Its band edges weren't searched for again with spin–orbit coupling, so its gap with that may be too wide."]}, "run_times": {"relaxation_and_ground_state": ["The learned potential PET-OMat, first guess at the structure, which DFT may not use (20 atoms): 10 s on 4 vCPUs (AMD EPYC).", "Our DFT code, r²SCAN single point (20 atoms, 36 k-points, spin-polarised): 34 s on 4 vCPUs (Intel Xeon).", "Our DFT code, r²SCAN single point (20 atoms, 150 k-points): 10 s on 16 vCPUs (Intel Xeon).", "Our DFT code, r²SCAN relaxation (20 atoms, 36 k-points, 5 steps): 6 s on 16 vCPUs (Intel Xeon).", "Our DFT code, r²SCAN single point with band energies, 2 runs (20 atoms, 36 k-points): 13 s (bands at 51 k-points) and 22 s (bands at 97 k-points) on 16 vCPUs (Intel Xeon).", "Our DFT code, r²SCAN single point with band energies (20 atoms, 36 k-points, bands at 15 k-points): 21 s on 4 vCPUs (Intel Xeon)."]}}